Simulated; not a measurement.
{"formula": "Hf2AlSi2", "space_group": "Immm", "property": "dilute substitutional solute", "of": {"solute": "Se"}, "method": {"name": "r²SCAN supercell, relaxed in a fixed cell and corrected for its strain", "program": "dft", "known_error": "In pure non-magnetic metals, plain r²SCAN missed 22 measured heats of solution by 0.13 eV on average and up to 0.5, 32 changes of volume by 0.6 Å³ and up to 3.8, with transition metals' the worst, and 18 bindings with a vacancy by 0.07 eV and up to 0.2, and all three heats at saturation were 0.3 to 0.7 eV too high; no compound was checked."}, "notes": ["One atom of Se took the place of one of Si or Al or Hf in a supercell of 60 atoms that repeats every 9.5 Å, and the atoms were relaxed in the fixed cell. Each of three unlike sites was calculated.", "The values leave out spin–orbit coupling."], "caution": "Some of these results are doubtful; see the notes after them.", "values": {"replaces": "Si", "heat_of_solution_from_its_element_eV": 1.46, "chemical_potential_of_the_replaced_atom_for_that_heat_from_its_element_eV": 0.0, "heat_of_solution_at_saturation_eV": 3.21, "change_of_volume_Å3_per_solute_atom": 3.9}, "structure": {"cell": {"a": 3.844, "b": 5.566, "c": 7.751}, "sites": [["Hf", "4i", 0, 0, 0.2915], ["Al", "2b", 0, 0.5, 0.5], ["Si", "4g", 0, 0.2867, 0]], "relaxed_in": "r²SCAN", "starting_structure": "a calculated one from the Alexandria database"}, "ground_state": {"method": "r²SCAN", "program": "dft", "energy_above_hull_meV_per_atom": 15, "magnetic_order": "none"}, "notes_on_the_results": {"notes": ["Its heat of solution on Si is 1.46 eV, counted from trigonal Se (space group P3_121). That is for the growth of the host that favours the solute most, with a chemical potential, counted from the element at 0 K, of 0.00 eV for Si, in equilibrium with elemental Si. The heat would be 2.31 eV on Al and 3.01 eV on Hf, in the growth that favours each. At saturation the heat on Si is 3.21 eV, with chemical potentials, counted from the elements at 0 K, of −1.75 eV for Se and 0.00 eV for Si, in equilibrium with elemental Si, solid HfAl₃ from the Materials Project, solid HfSi from the Materials Project and solid AlSiSe from Alexandria. That heat depends on how stable solid AlSiSe really is, for which only a predicted structure was used. The higher the heat at saturation, the less dissolves.", "With the Se on Si, relaxing moves the nearest atoms: 1 Si by 0.17 Å outwards; 2 Al by 0.14 Å outwards; 6 Hf by 0.03 Å outwards on average. The Se stays on the site, and as nearest neighbours has 1 Si at 2.55 Å, 2 Al at 2.64 Å and 6 Hf at 2.76 to 2.82 Å. By the cell's stress and the host's bulk modulus, each atom of Se would swell the crystal by 3.9 Å³, or 23% of a mean atom's volume. This state has no moments, and no run started with one on the solute.", "On Al the Se would change the volume by +7.2 Å³, ends 0.50 Å off the site, and has 4 Si at 2.44 to 2.87 Å and 2 Hf at 2.85 Å. On Hf it would change the volume by +8.5 Å³, ends 0.56 Å off the site, and has 4 Si at 2.54 Å, 1 Hf at 2.68 Å and 2 Al at 3.05 Å.", "No site between the atoms was calculated. Each cell was relaxed again after the Se had been pushed 0.3 Å off its place, so that no symmetry could hold it. That lowered the cell's energy by 0.14 eV for the lone Se on Al, and the results above are for that form. A lower form may still have been missed. Zero-point motion and the entropy of vibrations are left out."]}, "run_times": {"this_property": ["Choice of a supercell: 2 s on 16 vCPUs (AMD EPYC).", "r²SCAN single point, 3 runs (5 atoms, 1,728 k-points): 14 to 28 s each on 4 vCPUs (Intel Xeon), summing to 69 s.", "r²SCAN single point, 4 runs (60 atoms, 144 k-points): 1.7 to 5.5 min each on 16 vCPUs (Intel Xeon), summing to 13 min.", "r²SCAN relaxation in a fixed cell, 10 runs (60 atoms, 16 k-points): from 20 s (4 steps) to 2.6 min (6 steps) on 16 vCPUs, summing to 12 min.", "Together these used 6.9 vCPU-hours.", "Its runs, timed or not, include those on the perfect crystal, but not any shared ones behind its elements' energies and its competing phases."]}}